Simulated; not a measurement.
{"material": "A free film of rutile (P4₂/mnm) GeO2 with (101) faces, 6 layers of cations thick, at -2% biaxial strain, bare", "series": ["A free film of rutile (P4₂/mnm) GeO2 with (101) faces, 6 layers of cations thick, bare. What changes is the strain.", "A free film of a compound in the phase rutile (P4₂/mnm) with (101) faces, 6 layers of cations thick, at -2% biaxial strain, bare. What changes is the compound."], "method": "Plane-wave PAW DFT in VASP 6.6.1, with static nuclei and a 600 eV cutoff, on a neutral periodic film of Ge12O24 with 14 Å of vacuum and a dipole correction. It was cut from the crystal's r²SCAN+rVV10 structure (indexed on a cell of 4.404, 4.404 and 2.875 Å at 90.0°, 90.0° and 90.0°), with a face of 4.316 × 5.154 Å at 90.0°. Energies are on a 2×3 k-mesh that is shifted off Γ. Levels are on a 4×4 one with Γ, which can miss a band's edge, and so are HSE06's energies, as differences from r²SCAN+rVV10's. One-shot HSE06 is HSE06's energy and levels on r²SCAN+rVV10's orbitals, without self-consistency. There is no vibrational energy, substrate or electrode. The learned potential PET-MAD, with an electrostatic term of ours, relaxed 163 arrangements of a face on 1 cut between the layers of cations, with the inside held, and then 10 whole films. It also relaxed 4 starts made from the forms that like films take at another thickness or strain, in a smaller cell or in a like compound. With steps from PET-MAD, r²SCAN+rVV10 relaxed 1 structure. No larger cell was searched, and no other phase unless this film or a like one fell into it. Every atom was free, with no symmetry. The other functionals' values are single points on that structure and on its crystal's. By our own marks, a film keeps its phase if at most a twentieth of its middle layers' bonds break, as few are new, and as vectors they lie within 0.35 Å of the crystal's on average. A bond that moves by over 1.2 Å counts as broken.", "known_errors": ["r²SCAN+rVV10's bare surface energies, as means over Wulff shapes, against 17 measured on oxides, nearly all by calorimetry on powders: 28% off on average (our mark is 25%), and 7 are too large in size; the changes between them are 79% off (mark 50%), and 37 of 49 go the right way. This missed our marks. The measurements disagree too: monoclinic ZrO2 has 3.45 J/m² by its heat of solution (Radha et al., 2009), and 1.93 by that of adsorbing water (Drazin and Castro, 2015).", "r²SCAN+rVV10's shifts of the outer atoms, against 18 from diffraction on TiO2, Al2O3, MgO and ZnO: 64% off on average (our mark is 40%), and 12 are too large in size; 16 of 18 have the right sign. This missed our marks.", "The crystals' ionisation energies in HSE06, one-shot or self-consistent, against 9 from photoemission on oxides and GaN: 7% off on average (our mark is 10%), and 3 are too large in size; the changes between them are 71% off (mark 50%), and 24 of 27 go the right way. This missed our marks.", "A search with twice the effort, from another seed, found a lower form, by over 0.02 J/m², in 0 of 40 bare films that keep their phase. The largest gain was 0.00 J/m², or 0% of their mean surface energy.", "The records give the forms so found, but a film with no such start may have missed as much.", "In PBEsol, Quantum ESPRESSO's energies for each area differ from VASP's by 1.1% on average, in 82 of our bare films.", "On average over the 15 of our bare GeO2 films that had both, one-shot HSE06 differs from self-consistent HSE06 by 0.5% in the energy for each area, +0.01 eV (+0.1%) in the ionisation energy and -0.02 eV (-0.6%) in the gap."], "thickness_at_the_crystal's_density_nm": 1.46, "r²SCAN+rVV10_phase": "Of the 36 bonds that its middle has as cut, it has broken 0, and it has made 0 new. As vectors they lie 0.03 Å from the crystal's. The coordination there is 6.0. So it keeps its phase.", "energies": {"about": "The film's energy over that of its crystal under the same strain, for the area of its two faces, so it's their mean.", "surface_energy_J_per_m2": {"r²SCAN+rVV10": 1.992, "r²SCAN": 1.72, "PBEsol": 1.545, "LDA": 1.879, "one-shot HSE06": 1.602, "spread_as_percent_of_the_main_value": 22}, "the_compound's_usual_phase": "rutile (P4₂/mnm)", "the_film's_energy_over_that_phase's_crystal_meV_per_cation": {"r²SCAN+rVV10": 494.6, "r²SCAN": 440.3, "PBEsol": 402.4, "LDA": 451.6, "one-shot HSE06": 403.2}, "its_own_crystal's_part_of_that_meV_per_cation": {"r²SCAN+rVV10": 33.8, "r²SCAN": 42.4, "PBEsol": 44.8, "LDA": 16.7, "one-shot HSE06": 32.4}}, "r²SCAN+rVV10_stress": {"about": "The film's stress beyond its crystal's, as the mean of its two faces. It's positive where a face would shrink, and x is along the cell's first axis.", "surface_stress_N_per_m": {"xx": 3.96, "yy": 4.9, "xy": 0.0}, "the_crystal's_own_GPa": {"xx": -8.96, "yy": -11.18, "xy": 0.0}}, "levels_eV": {"the_top's_vacuum_over_the_bottom's": {"r²SCAN+rVV10": 0.0, "r²SCAN": 0.0, "PBEsol": 0.0, "LDA": 0.0}, "about_the_edges": "Against the vacuum beside each face. The film's own edges are its last filled and first empty levels, wherever in the film they lie. The crystal's edges are those of the bulk, placed by the mean potential at the middle layers' cations, so they leave out surface states and confinement.", "the_film's_own_edges": {"r²SCAN+rVV10": {"top": {"ionisation_energy": 7.95, "electron_affinity": 5.86}, "bottom": {"ionisation_energy": 7.95, "electron_affinity": 5.86}, "gap": 2.08}, "one-shot HSE06": {"top": {"ionisation_energy": 8.83, "electron_affinity": 5.56}, "bottom": {"ionisation_energy": 8.83, "electron_affinity": 5.56}, "gap": 3.28}}, "the_crystal's_edges": {"r²SCAN+rVV10": {"top": {"ionisation_energy": 8.06, "electron_affinity": 5.31}, "bottom": {"ionisation_energy": 8.06, "electron_affinity": 5.31}, "gap": 2.75}, "one-shot HSE06": {"top": {"ionisation_energy": 8.96, "electron_affinity": 4.98}, "bottom": {"ionisation_energy": 8.96, "electron_affinity": 4.97}, "gap": 3.98}}}, "r²SCAN+rVV10_structure": {"about": "Coordinations are Hoppe's effective ones, with their weighted bond lengths. An anion's charge is Bader's, with its hydrogens'. A face's anions are those down to 1.2 Å under its outer layer of cations.", "space_group_within_0.05_A": "P2_1/c", "its_cut_leaves_two_like_faces": true, "the_crystal": {"coordination": 6.0, "bond_A": 1.873, "bader_charge_e": 2.61, "anions": ["4 O on 3 cations at 1.87 Å, -1.30 e"]}, "layers_of_cations_from_the_top": {"coordination": [4.7, 5.9, 6.0, 6.0, 5.9, 4.7], "bond_A": [1.85, 1.873, 1.874, 1.874, 1.873, 1.85], "bader_charge_e": [2.48, 2.6, 2.61, 2.61, 2.6, 2.48]}, "spacings_between_them_A": [2.393, 2.455, 2.432, 2.455, 2.393], "their_changes_from_the_crystal's_percent": [-1.9, 0.6, -0.3, 0.6, -1.9], "each_face's_anions_and_any_foreign_ones_inside": {"top": ["2 O on 2 cations at 1.80 Å, -1.20 e", "2 O on 3 cations at 1.95 Å, -1.26 e"], "bottom": ["2 O on 2 cations at 1.80 Å, -1.20 e", "2 O on 3 cations at 1.95 Å, -1.26 e"]}, "cell_A": [[4.316, 0.0, 0.0], [0.0, 5.154, 0.0], [0.0, 0.0, 27.8]], "fractional_positions": {"O": "0.1822 0.2920 0.7484; 0.3192 0.7921 0.7484; 0.6923 0.2173 0.6950; 0.8090 0.7173 0.6950; 0.1966 0.9911 0.6565; 0.3049 0.4911 0.6565; 0.8064 0.4124 0.6048; 0.6951 0.9124 0.6048; 0.3090 0.1897 0.5708; 0.1925 0.6897 0.5708; 0.8066 0.1123 0.5173; 0.6949 0.6124 0.5173; 0.1949 0.3878 0.4827; 0.3066 0.8878 0.4827; 0.6926 0.3104 0.4292; 0.8090 0.8104 0.4292; 0.1951 0.0878 0.3952; 0.3065 0.5878 0.3952; 0.6966 0.0090 0.3435; 0.8050 0.5090 0.3435; 0.3092 0.2828 0.3050; 0.1924 0.7828 0.3050; 0.6822 0.7082 0.2516; 0.8193 0.2081 0.2516", "Ge": "0.4519 0.5090 0.7181; 0.0493 0.0090 0.7181; 0.5102 0.2006 0.6321; 0.9914 0.7007 0.6321; 0.0043 0.4010 0.5437; 0.4972 0.9010 0.5437; 0.9972 0.0992 0.4563; 0.5043 0.5992 0.4563; 0.4914 0.2995 0.3679; 0.0103 0.7995 0.3679; 0.5494 0.9912 0.2819; 0.9520 0.4912 0.2819"}}, "run_times": ["a crystal's r²SCAN+rVV10 relaxation in VASP, with steps from PET-MAD, 2 runs (6 atoms): 347 to 392 s each on 16 vCPUs (AMD EPYC, Intel Xeon).", "a search of the faces with the learned potential PET-MAD, 2 runs (36 atoms): 84 to 126 s each on 16 vCPUs (AMD EPYC, Intel Xeon).", "a film's r²SCAN+rVV10 relaxation in VASP, with steps from PET-MAD (36 atoms): 523 s on 16 vCPUs (AMD EPYC).", "relaxations with the learned potential PET-MAD (36 atoms): 26 s on 8 vCPUs (Intel Xeon).", "a film's single points in VASP, in r²SCAN+rVV10, r²SCAN, PBEsol and the LDA, with Bader's charges by critic2 (36 atoms): 714 s on 16 vCPUs (Intel Xeon).", "a film's one-shot HSE06 single point in VASP, after one in r²SCAN+rVV10 (36 atoms): 986 s on 16 vCPUs (Intel Xeon).", "a crystal's single points in VASP, in r²SCAN+rVV10, r²SCAN, PBEsol and the LDA, with Bader's charges by critic2, 2 runs (6 atoms): 152 to 198 s each on 8 vCPUs (AMD EPYC, Intel Xeon).", "a crystal's one-shot HSE06 single point in VASP, after one in r²SCAN+rVV10, 3 runs (6 atoms): 200 to 287 s each on 16 vCPUs (AMD EPYC, Intel Xeon).", "a crystal's single points in VASP, in r²SCAN+rVV10, r²SCAN, PBEsol and the LDA, with Bader's charges by critic2 (6 atoms): 267 s on 16 vCPUs (AMD EPYC)."]}